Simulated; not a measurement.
{"formula": "MgTiNi2Sb2", "space_group": "I-42d", "property": "spin–orbit splittings at the band edges", "method": {"name": "r²SCAN with spin–orbit coupling", "program": "dft", "known_error": "In our tests on 11 semiconductors with no atom heavier than tellurium, r²SCAN's split-off energies were typically 5% under the measured ones (in Carrier and Wei, arXiv:cond-mat/0403409), while its gaps are usually too narrow, and its spin splittings have had only one test against measurement (Sakano et al., arXiv:1205.3005)."}, "notes": ["The bands, and so the gap, were made self-consistent with spin–orbit coupling, with no atom moved."], "caution": "The crystal's structure or ground state is in some doubt; see the notes after the results.", "structure": {"cell": {"a": 5.952, "c": 11.931}, "sites": [["Mg", "4a", 0, 0, 0], ["Ti", "4b", 0, 0, 0.5], ["Ni", "8d", 0.2689, 0.25, 0.125], ["Sb", "8c", 0, 0, 0.2468]], "relaxed_in": "r²SCAN", "starting_structure": "a calculated one from the Open Quantum Materials Database"}, "values": {"r²SCAN_gap_without_the_coupling_eV": 0.44, "r²SCAN_gap_with_the_coupling_eV": 0.44, "valence_top_at": "Γ", "conduction_bottom_at": "Γ", "valence_spin_splitting_meV": 0, "valence_spin_splitting_coefficient_α_eV_Å": 0.06, "conduction_spin_splitting_meV": 0, "conduction_spin_splitting_coefficient_α_eV_Å": 0.11}, "measured": ["Measured on MgTi(NiSb)2 (alloy, F-43m): band gap 0.22 eV (thermal activation of electrical conductivity)."], "ground_state": {"method": "r²SCAN", "program": "dft", "energy_above_hull_meV_per_atom": 0, "magnetic_order": "none"}, "notes_on_the_results": {"notes": ["Without the coupling, the valence edge at Γ has three levels within 133 meV. With it, the second pair of levels there lies 120 meV lower than the first, and the third 165 meV lower. The closest fit to one threefold level has a split-off energy of 61 meV. That doesn't count as a value, since unrelated levels can fit an energy so far under their spread by chance.", "Without the coupling, the conduction edge isn't a threefold level that lies clear of the other bands, so it gets no split-off energy.", "Spins at the valence edge: the band's two branches lie within 1 meV of each other. Near Γ they part by 2αk, with a linear coefficient α of 0.06 eV Å across [0 0 1] and next to nothing along it. The spins turn the opposite way to k as k goes round the point, in Dresselhaus's pattern. Their component along any one axis makes up at most 50% of their squared length, with each direction of k weighted by its splitting squared. Rashba's pattern makes up 0% of the spins' squared length, with the same weights.", "Spins at the conduction edge: the band's two branches lie within 1 meV of each other. Near Γ they part by 2αk, with a linear coefficient α of 0.11 eV Å across [0 0 1] and next to nothing along it. The spins turn the opposite way to k as k goes round the point, in Dresselhaus's pattern. Their component along any one axis makes up at most 50% of their squared length, with each direction of k weighted by its splitting squared. Rashba's pattern makes up 0% of the spins' squared length, with the same weights.", "The remaining notes are on the crystal's structure and ground state.", "Without spin–orbit coupling, a narrow gap in r²SCAN of a compound of Sb, Te, Hg or Tl can be too wide as well as too narrow."]}, "run_times": {"this_property": ["r²SCAN+SOC single point with band energies (12 atoms, 75 k-points, with a search for the band edges over many further k-points): 42 s on 16 vCPUs (AMD EPYC)."]}}